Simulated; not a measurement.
{"formula": "ZnAl2O4", "space_group": "Fd-3m", "property": "an insulator's optical gap, which is its quasiparticle gap less the exciton's binding", "method": {"name": "G₀W₀ with the Bethe–Salpeter equation, starting from the crystal as relaxed in r²SCAN", "program": "dft", "as_run": ["Optical gap by G₀W₀ and the Bethe–Salpeter equation, in the DFT code, from r²SCAN's states on its structure from r²SCAN. Spin–orbit coupling, phonons and the ions' screening are left out. G₀W₀'s gap includes the effect of the self-energy's off-diagonal terms."], "by_quantity": ["optical gap: G₀W₀ and the Bethe–Salpeter equation, for the lowest exciton, which may be dark or indirect"], "in_general": "The lowest singlet exciton's binding energy is taken off G₀W₀'s gap from r²SCAN. Spin–orbit coupling, phonons and the ions' screening are left out. The result missed 45 measured optical gaps above 3 eV by 0.4 eV on average, against HSE06's 0.8. It averaged 0.3 eV too low above 5 eV. Those tests extrapolated the basis, where this calculation takes the DFT code's correction for it, and their errors needn't hold where compact d or f levels form a band edge. None of these tests had the self-energy's off-diagonal terms. The DFT code calculates the quasiparticle levels and solves the equation. Our own scripts extrapolate both in k-points, apply the DFT code's correction for the incomplete basis and the effect of its off-diagonal terms, subtract the binding from the gap, and use the Wannier–Mott formula for an exciton that is too wide.", "caveats": ["No parameter was fitted to measurement, but r²SCAN is G₀W₀'s usual start here because it came nearest to measured gaps in tests, which may have included this crystal."]}, "caution": "Some of these results are doubtful; see the notes after them.", "values": {"optical_gap_by_G₀W₀_and_the_Bethe–Salpeter_equation_in_eV": 6.88, "energy_of_the_lowest_direct_exciton_by_G₀W₀_and_the_Bethe–Salpeter_equation_in_eV": 6.88, "excess_of_the_least_direct_gap_over_the_band_gap_by_G₀W₀_before_the_exciton_in_eV": 0, "binding_energy_of_the_exciton_that_the_optical_gap_counts_in_eV": 0.44, "band_gap_by_G₀W₀_before_the_exciton_in_eV": 7.32, "is_found_to_have_a_dark_or_weak_lowest_exciton_with_no_bright_line_within_0.4_eV_(counted_as_no_if_its_brightness_isn't_calculated)": false}, "structure": {"origin_choice": 2, "cell": {"a": 8.079}, "sites": [["Zn", "8a", 0.125, 0.125, 0.125], ["Al", "16d", 0.5, 0.5, 0.5], ["O", "32e", 0.2641, 0.2641, 0.2641]], "relaxed_in": "r²SCAN", "starting_structure": "a measured one from the Crystallography Open Database"}, "notes_on_the_results": {"notes": ["Optical gap by G₀W₀ and the Bethe–Salpeter equation, in the DFT code, from r²SCAN's states on its structure from r²SCAN. Spin–orbit coupling, phonons and the ions' screening are left out. G₀W₀'s gap includes the effect of the self-energy's off-diagonal terms.", "Band gap by G₀W₀: 7.32 eV, direct, at Γ. Other k-points, in another valley or along a flat band, lie so near an edge in energy that whether the gap is direct is too close to tell. Taken at face value, the valence band is 0.02 eV lower at a point near k = (0.33, 0.33, 0) than at Γ. Here k is in the reciprocal axes of the conventional cell. The band gap includes +0.54 eV from the DFT code's correction for its incomplete basis, and −0.10 eV from the self-energy's off-diagonal terms, which let the bands mix. The exciton's binding energy is calculated without either.", "On r²SCAN's bands, all moved by one shift, the equation binds the lowest singlet exciton by 0.45 eV below the least direct gap, with an electronic permittivity of 2.99 in the random-phase approximation, after numerical corrections to the 0.45 and 0.43 eV that meshes of 343 and 729 k-points give. On G₀W₀'s own levels, by a run on a coarse mesh, that becomes 0.44 eV.", "The lowest singlet (3 states alike) is bright.", "Optical gap: 6.88 eV, with a numerical error of about 0.25 eV. That error's share from the basis isn't measured for this crystal, but is taken as 40% of G₀W₀'s correction for it, and at least 0.25 eV.", "Where r²SCAN mixes Zn's filled 3d levels into the valence top, the off-diagonal terms can undo part of that and raise the top, though no second code has checked by how much. Any remark on the bands' order is for the states before they mix.", "The compact d levels of Zn converge very slowly with the basis in GW, so where they form a band edge, the gap rests on the DFT code's correction for that basis, and may be off by a few tenths of an eV. But its accuracy isn't established for Zn, where the error may be larger.", "The self-energy's off-diagonal terms, which G₀W₀ usually leaves out, are included here."], "on_the_method": {"caveats": ["The compact d levels of Zn converge very slowly with the basis in GW, so where they form a band edge, the gap rests on the DFT code's correction for that basis, and may be off by a few tenths of an eV. But its accuracy isn't established for Zn, where the error may be larger.", "The self-energy's off-diagonal terms, which G₀W₀ usually leaves out, are included here."], "uncertainty_of_the_calculation": {"optical gap": "0.25 eV"}}}, "run_times": {"this_calculation": ["G₀W₀@r²SCAN quasiparticle energies with their ground state, 2 runs (14 atoms, 341 bands, 100 eV screening cutoff): 19 s (16 k-points) and 90 s (4×4×4 k-mesh) on 4 vCPUs.", "G₀W₀@r²SCAN quasiparticle energies without the basis correction, with their ground state (14 atoms, 4×4×4 k-mesh, 341 bands, 100 eV screening cutoff): 86 s on 4 vCPUs (Intel Xeon).", "G₀W₀@r²SCAN quasiparticle energies with the basis correction, with their ground state (14 atoms, 4×4×4 k-mesh, 229 bands, 100 eV screening cutoff): 97 s on 4 vCPUs (Intel Xeon).", "G₀W₀@r²SCAN quasiparticle energies with the basis correction and off-diagonal terms, with their ground state (14 atoms, 4×4×4 k-mesh, 229 bands, 100 eV screening cutoff): 37 s on 4 vCPUs (Intel Xeon).", "r²SCAN single point with band energies, 3 runs (14 atoms): from 5 s (7×7×7 k-mesh, bands at 10 k-points) to 7 s (7×7×7 k-mesh, bands at 53 k-points) on 4 vCPUs (AMD EPYC), summing to 18 s.", "r²SCAN DFPT permittivity and Born charges with their ground state (14 atoms, 5×5×5 k-mesh): 10 s on 16 vCPUs (AMD EPYC).", "BSE@r²SCAN singlet and triplet excitons with their ground state and RPA screening, 5 runs (14 atoms): from 8 s (4×4×4 k-mesh, 11 valence and 1 conduction band, 106 empty bands in the screening, 50 eV screening cutoff) to 2.5 min (9×9×9 k-mesh, 11 valence and 1 conduction band, 106 empty bands in the screening, 50 eV screening cutoff) on 16 vCPUs, summing to 4.5 min.", "BSE@G₀W₀@r²SCAN singlet exciton with its quasiparticle energies and ground state (14 atoms, 4×4×4 k-mesh, 11 valence and 1 conduction band, 299 empty bands in the screening, 100 eV screening cutoff): 26 s on 16 vCPUs (AMD EPYC).", "Together these used 1.7 vCPU-hours."]}}